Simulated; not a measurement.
{"series": "on several surfaces: SiH₃(NSi₂H₆) binds at X–H and loses H as H₂", "what_changes": "the surface", "about": "These values are gathered from the members' own records, and the series may have further members that aren't given here. A pair of members is compared in the methods that have both. The methods disagree on it if two put it in opposite orders, each by more than any stated margin, and it's otherwise too close to tell if one is within that margin. Signs are counted likewise. A percentage is null where the mean size is within the margin. Agreement between methods doesn't show that they're right.", "quantities": [{"quantity": "the barrier from the lowest earlier minimum on the surface to the saddle, in eV", "methods_and_checks": ["Plane-wave PAW DFT on slabs in the DFT code, with no zero-point terms. A learned potential proposed the structures, r²SCAN+rVV10 converged them, and any other method is a single point on those. This sort of step missed our check against measurements. Against 4 measured apparent activation energies, of silanes with silica's OH and of water with Al–CH₃, with zero-point terms added, r²SCAN+rVV10 was off by 0.27 eV on average (31% of their mean size), and too low in 2. On the same structures the error was 0.26 eV (30%) in HSE06-D3(BJ), 0.28 eV (33%) in rev-vdW-DF2, 0.48 eV (56%) in RPBE. Of 5 differences over 0.3 eV between those cases, r²SCAN+rVV10 had the right sign in 3, and was off by 0.45 eV (55%) on average. One reference was measured in supercritical CO₂, and one is our slope through two measured rates. No barrier of a metal precursor, or on a nitride, was checked. As a rough test of energies, one molecule's ligand exchanges in r²SCAN+rVV10 released this share of a whole cycle's measured heat, which includes the film's condensation: 72% for Al₂O₃. RPBE has no dispersion term, so can put a state that dispersion binds, as it does a large adsorbed molecule, far too high. The methods' agreement is therefore also counted without it. A value “on a cluster” is a hybrid's on the slab, corrected to the named method on a cluster that is cut from it, and so isn't independent of that hybrid's."], "members": [{"member": "amorphous SiO₂ with 4.1 OH per nm²", "note": "It lies at whichever site of one amorphous patch its own search chose, so a difference from another member can be that of their sites.", "r²SCAN+rVV10": 1.39, "CCSD(T) on a cluster": 1.78, "HSE06-D3(BJ)": 1.61, "rev-vdW-DF2": 1.45, "RPBE": 1.03, "ωB97M-V": 1.74}, {"member": "β-Si₃N₄(0001) with 6.0 NH₂ and 6.0 NH per nm²", "note": "Its own record lists a doubt.", "r²SCAN+rVV10": 1.18, "CCSD(T) on a cluster": 1.49, "HSE06-D3(BJ)": 1.12, "rev-vdW-DF2": 1.19, "RPBE": 1.42, "ωB97M-V": 1.46}], "agreement": {"margin": 0.03, "all methods but CCSD(T) on a cluster and RPBE": {"on_each_member's_sign": {"agree": 2, "disagree": 0}, "on_each_pair's_order": {"agree": 1, "disagree": 0}}, "all methods": {"on_each_member's_sign": {"agree": 2, "disagree": 0}, "on_each_pair's_order": {"agree": 0, "disagree": 1}}, "HSE06-D3(BJ) against r²SCAN+rVV10": {"on_each_member's_sign": {"agree": 2, "disagree": 0}, "on_each_pair's_order": {"agree": 1, "disagree": 0}, "mean_difference": 0.08, "mean_absolute_difference_as_percent_of_the_mean_size": 10.9, "mean_absolute_difference_in_changes_between_members_as_percent_of_their_mean_size": 133.3}, "rev-vdW-DF2 against r²SCAN+rVV10": {"on_each_member's_sign": {"agree": 2, "disagree": 0}, "on_each_pair's_order": {"agree": 1, "disagree": 0}, "mean_difference": 0.035, "mean_absolute_difference_as_percent_of_the_mean_size": 2.7, "mean_absolute_difference_in_changes_between_members_as_percent_of_their_mean_size": 23.8}, "ωB97M-V against r²SCAN+rVV10": {"on_each_member's_sign": {"agree": 2, "disagree": 0}, "on_each_pair's_order": {"agree": 1, "disagree": 0}, "mean_difference": 0.315, "mean_absolute_difference_as_percent_of_the_mean_size": 24.5, "mean_absolute_difference_in_changes_between_members_as_percent_of_their_mean_size": 33.3}, "CCSD(T) on a cluster against r²SCAN+rVV10": {"on_each_member's_sign": {"agree": 2, "disagree": 0}, "on_each_pair's_order": {"agree": 1, "disagree": 0}, "mean_difference": 0.35, "mean_absolute_difference_as_percent_of_the_mean_size": 27.2, "mean_absolute_difference_in_changes_between_members_as_percent_of_their_mean_size": 38.1}, "RPBE against r²SCAN+rVV10": {"on_each_member's_sign": {"agree": 2, "disagree": 0}, "on_each_pair's_order": {"agree": 0, "disagree": 1}, "mean_difference": -0.06, "mean_absolute_difference_as_percent_of_the_mean_size": 23.3, "mean_absolute_difference_in_changes_between_members_as_percent_of_their_mean_size": 285.7}}}, {"quantity": "the largest rise on the whole way from the reactants to the products, any desorption included, in eV", "methods_and_checks": ["Plane-wave PAW DFT on slabs in the DFT code, with no zero-point terms. A learned potential proposed the structures, r²SCAN+rVV10 converged them, and any other method is a single point on those. This sort of step missed our check against measurements. Against 4 measured apparent activation energies, of silanes with silica's OH and of water with Al–CH₃, with zero-point terms added, r²SCAN+rVV10 was off by 0.27 eV on average (31% of their mean size), and too low in 2. On the same structures the error was 0.26 eV (30%) in HSE06-D3(BJ), 0.28 eV (33%) in rev-vdW-DF2, 0.48 eV (56%) in RPBE. Of 5 differences over 0.3 eV between those cases, r²SCAN+rVV10 had the right sign in 3, and was off by 0.45 eV (55%) on average. One reference was measured in supercritical CO₂, and one is our slope through two measured rates. No barrier of a metal precursor, or on a nitride, was checked. As a rough test of energies, one molecule's ligand exchanges in r²SCAN+rVV10 released this share of a whole cycle's measured heat, which includes the film's condensation: 72% for Al₂O₃. RPBE has no dispersion term, so can put a state that dispersion binds, as it does a large adsorbed molecule, far too high. The methods' agreement is therefore also counted without it. A value “on a cluster” is a hybrid's on the slab, corrected to the named method on a cluster that is cut from it, and so isn't independent of that hybrid's."], "members": [{"member": "amorphous SiO₂ with 4.1 OH per nm²", "note": "It lies at whichever site of one amorphous patch its own search chose, so a difference from another member can be that of their sites.", "r²SCAN+rVV10": 1.39, "CCSD(T) on a cluster": 1.78, "HSE06-D3(BJ)": 1.61, "rev-vdW-DF2": 1.45, "RPBE": 1.6, "ωB97M-V": 1.74}, {"member": "β-Si₃N₄(0001) with 6.0 NH₂ and 6.0 NH per nm²", "note": "Its own record lists a doubt.", "r²SCAN+rVV10": 1.18, "CCSD(T) on a cluster": 1.49, "HSE06-D3(BJ)": 1.12, "rev-vdW-DF2": 1.19, "RPBE": 1.8, "ωB97M-V": 1.46}], "agreement": {"margin": 0.03, "all methods but CCSD(T) on a cluster and RPBE": {"on_each_member's_sign": {"agree": 2, "disagree": 0}, "on_each_pair's_order": {"agree": 1, "disagree": 0}}, "all methods": {"on_each_member's_sign": {"agree": 2, "disagree": 0}, "on_each_pair's_order": {"agree": 0, "disagree": 1}}, "HSE06-D3(BJ) against r²SCAN+rVV10": {"on_each_member's_sign": {"agree": 2, "disagree": 0}, "on_each_pair's_order": {"agree": 1, "disagree": 0}, "mean_difference": 0.08, "mean_absolute_difference_as_percent_of_the_mean_size": 10.9, "mean_absolute_difference_in_changes_between_members_as_percent_of_their_mean_size": 133.3}, "rev-vdW-DF2 against r²SCAN+rVV10": {"on_each_member's_sign": {"agree": 2, "disagree": 0}, "on_each_pair's_order": {"agree": 1, "disagree": 0}, "mean_difference": 0.035, "mean_absolute_difference_as_percent_of_the_mean_size": 2.7, "mean_absolute_difference_in_changes_between_members_as_percent_of_their_mean_size": 23.8}, "ωB97M-V against r²SCAN+rVV10": {"on_each_member's_sign": {"agree": 2, "disagree": 0}, "on_each_pair's_order": {"agree": 1, "disagree": 0}, "mean_difference": 0.315, "mean_absolute_difference_as_percent_of_the_mean_size": 24.5, "mean_absolute_difference_in_changes_between_members_as_percent_of_their_mean_size": 33.3}, "CCSD(T) on a cluster against r²SCAN+rVV10": {"on_each_member's_sign": {"agree": 2, "disagree": 0}, "on_each_pair's_order": {"agree": 1, "disagree": 0}, "mean_difference": 0.35, "mean_absolute_difference_as_percent_of_the_mean_size": 27.2, "mean_absolute_difference_in_changes_between_members_as_percent_of_their_mean_size": 38.1}, "RPBE against r²SCAN+rVV10": {"on_each_member's_sign": {"agree": 2, "disagree": 0}, "on_each_pair's_order": {"agree": 0, "disagree": 1}, "mean_difference": 0.415, "mean_absolute_difference_as_percent_of_the_mean_size": 32.3, "mean_absolute_difference_in_changes_between_members_as_percent_of_their_mean_size": 195.2}}}, {"quantity": "the saddle's energy from the gas, in eV", "methods_and_checks": ["Plane-wave PAW DFT on slabs in the DFT code, with no zero-point terms. A learned potential proposed the structures, r²SCAN+rVV10 converged them, and any other method is a single point on those. This sort of step missed our check against measurements. Against 4 measured apparent activation energies, of silanes with silica's OH and of water with Al–CH₃, with zero-point terms added, r²SCAN+rVV10 was off by 0.27 eV on average (31% of their mean size), and too low in 2. On the same structures the error was 0.26 eV (30%) in HSE06-D3(BJ), 0.28 eV (33%) in rev-vdW-DF2, 0.48 eV (56%) in RPBE. Of 5 differences over 0.3 eV between those cases, r²SCAN+rVV10 had the right sign in 3, and was off by 0.45 eV (55%) on average. One reference was measured in supercritical CO₂, and one is our slope through two measured rates. No barrier of a metal precursor, or on a nitride, was checked. As a rough test of energies, one molecule's ligand exchanges in r²SCAN+rVV10 released this share of a whole cycle's measured heat, which includes the film's condensation: 72% for Al₂O₃. RPBE has no dispersion term, so can put a state that dispersion binds, as it does a large adsorbed molecule, far too high. The methods' agreement is therefore also counted without it. A value “on a cluster” is a hybrid's on the slab, corrected to the named method on a cluster that is cut from it, and so isn't independent of that hybrid's."], "members": [{"member": "amorphous SiO₂ with 4.1 OH per nm²", "note": "It lies at whichever site of one amorphous patch its own search chose, so a difference from another member can be that of their sites.", "r²SCAN+rVV10": 0.7, "CCSD(T) on a cluster": 1.01, "HSE06-D3(BJ)": 0.69, "rev-vdW-DF2": 0.78, "RPBE": 1.6, "ωB97M-V": 0.96}, {"member": "β-Si₃N₄(0001) with 6.0 NH₂ and 6.0 NH per nm²", "note": "Its own record lists a doubt.", "r²SCAN+rVV10": 0.7, "CCSD(T) on a cluster": 0.95, "HSE06-D3(BJ)": 0.51, "rev-vdW-DF2": 0.79, "RPBE": 1.8, "ωB97M-V": 0.91}], "agreement": {"margin": 0.03, "all methods but CCSD(T) on a cluster and RPBE": {"on_each_member's_sign": {"agree": 2, "disagree": 0}, "on_each_pair's_order": {"agree": 0, "disagree": 0, "too_close_to_tell": 1}}, "all methods": {"on_each_member's_sign": {"agree": 2, "disagree": 0}, "on_each_pair's_order": {"agree": 0, "disagree": 1}}, "HSE06-D3(BJ) against r²SCAN+rVV10": {"on_each_member's_sign": {"agree": 2, "disagree": 0}, "on_each_pair's_order": {"agree": 0, "disagree": 0, "too_close_to_tell": 1}, "mean_difference": -0.1, "mean_absolute_difference_as_percent_of_the_mean_size": 14.3, "mean_absolute_difference_in_changes_between_members_as_percent_of_their_mean_size": null}, "rev-vdW-DF2 against r²SCAN+rVV10": {"on_each_member's_sign": {"agree": 2, "disagree": 0}, "on_each_pair's_order": {"agree": 0, "disagree": 0, "too_close_to_tell": 1}, "mean_difference": 0.085, "mean_absolute_difference_as_percent_of_the_mean_size": 12.1, "mean_absolute_difference_in_changes_between_members_as_percent_of_their_mean_size": null}, "ωB97M-V against r²SCAN+rVV10": {"on_each_member's_sign": {"agree": 2, "disagree": 0}, "on_each_pair's_order": {"agree": 0, "disagree": 0, "too_close_to_tell": 1}, "mean_difference": 0.235, "mean_absolute_difference_as_percent_of_the_mean_size": 33.6, "mean_absolute_difference_in_changes_between_members_as_percent_of_their_mean_size": null}, "CCSD(T) on a cluster against r²SCAN+rVV10": {"on_each_member's_sign": {"agree": 2, "disagree": 0}, "on_each_pair's_order": {"agree": 0, "disagree": 0, "too_close_to_tell": 1}, "mean_difference": 0.28, "mean_absolute_difference_as_percent_of_the_mean_size": 40.0, "mean_absolute_difference_in_changes_between_members_as_percent_of_their_mean_size": null}, "RPBE against r²SCAN+rVV10": {"on_each_member's_sign": {"agree": 2, "disagree": 0}, "on_each_pair's_order": {"agree": 0, "disagree": 0, "too_close_to_tell": 1}, "mean_difference": 1.0, "mean_absolute_difference_as_percent_of_the_mean_size": 142.9, "mean_absolute_difference_in_changes_between_members_as_percent_of_their_mean_size": null}}}, {"quantity": "the adsorption energy, in eV", "methods_and_checks": ["Plane-wave PAW DFT on slabs in the DFT code, with no zero-point terms. A learned potential proposed the structures, r²SCAN+rVV10 converged them, and any other method is a single point on those. This sort of step missed our check against measurements. Against 4 measured apparent activation energies, of silanes with silica's OH and of water with Al–CH₃, with zero-point terms added, r²SCAN+rVV10 was off by 0.27 eV on average (31% of their mean size), and too low in 2. On the same structures the error was 0.26 eV (30%) in HSE06-D3(BJ), 0.28 eV (33%) in rev-vdW-DF2, 0.48 eV (56%) in RPBE. Of 5 differences over 0.3 eV between those cases, r²SCAN+rVV10 had the right sign in 3, and was off by 0.45 eV (55%) on average. One reference was measured in supercritical CO₂, and one is our slope through two measured rates. No barrier of a metal precursor, or on a nitride, was checked. As a rough test of energies, one molecule's ligand exchanges in r²SCAN+rVV10 released this share of a whole cycle's measured heat, which includes the film's condensation: 72% for Al₂O₃. RPBE has no dispersion term, so can put a state that dispersion binds, as it does a large adsorbed molecule, far too high. The methods' agreement is therefore also counted without it. A value “on a cluster” is a hybrid's on the slab, corrected to the named method on a cluster that is cut from it, and so isn't independent of that hybrid's."], "members": [{"member": "amorphous SiO₂ with 4.1 OH per nm²", "note": "It lies at whichever site of one amorphous patch its own search chose, so a difference from another member can be that of their sites.", "r²SCAN+rVV10": -0.69, "CCSD(T) on a cluster": -0.77, "HSE06-D3(BJ)": -0.92, "rev-vdW-DF2": -0.66, "RPBE": 0.57, "ωB97M-V": -0.78}, {"member": "β-Si₃N₄(0001) with 6.0 NH₂ and 6.0 NH per nm²", "note": "Its own record lists a doubt.", "r²SCAN+rVV10": -0.48, "CCSD(T) on a cluster": -0.54, "HSE06-D3(BJ)": -0.6, "rev-vdW-DF2": -0.4, "RPBE": 0.38, "ωB97M-V": -0.55}], "agreement": {"margin": 0.03, "all methods but CCSD(T) on a cluster and RPBE": {"on_each_member's_sign": {"agree": 2, "disagree": 0}, "on_each_pair's_order": {"agree": 1, "disagree": 0}}, "all methods": {"on_each_member's_sign": {"agree": 0, "disagree": 2}, "on_each_pair's_order": {"agree": 0, "disagree": 1}}, "HSE06-D3(BJ) against r²SCAN+rVV10": {"on_each_member's_sign": {"agree": 2, "disagree": 0}, "on_each_pair's_order": {"agree": 1, "disagree": 0}, "mean_difference": -0.175, "mean_absolute_difference_as_percent_of_the_mean_size": 29.9, "mean_absolute_difference_in_changes_between_members_as_percent_of_their_mean_size": 52.4}, "rev-vdW-DF2 against r²SCAN+rVV10": {"on_each_member's_sign": {"agree": 2, "disagree": 0}, "on_each_pair's_order": {"agree": 1, "disagree": 0}, "mean_difference": 0.055, "mean_absolute_difference_as_percent_of_the_mean_size": 9.4, "mean_absolute_difference_in_changes_between_members_as_percent_of_their_mean_size": 23.8}, "ωB97M-V against r²SCAN+rVV10": {"on_each_member's_sign": {"agree": 2, "disagree": 0}, "on_each_pair's_order": {"agree": 1, "disagree": 0}, "mean_difference": -0.08, "mean_absolute_difference_as_percent_of_the_mean_size": 13.7, "mean_absolute_difference_in_changes_between_members_as_percent_of_their_mean_size": 9.5}, "CCSD(T) on a cluster against r²SCAN+rVV10": {"on_each_member's_sign": {"agree": 2, "disagree": 0}, "on_each_pair's_order": {"agree": 1, "disagree": 0}, "mean_difference": -0.07, "mean_absolute_difference_as_percent_of_the_mean_size": 12.0, "mean_absolute_difference_in_changes_between_members_as_percent_of_their_mean_size": 9.5}, "RPBE against r²SCAN+rVV10": {"on_each_member's_sign": {"agree": 0, "disagree": 2}, "on_each_pair's_order": {"agree": 0, "disagree": 1}, "mean_difference": 1.06, "mean_absolute_difference_as_percent_of_the_mean_size": 181.2, "mean_absolute_difference_in_changes_between_members_as_percent_of_their_mean_size": 190.5}}}, {"quantity": "the reaction energy, in eV", "methods_and_checks": ["Plane-wave PAW DFT on slabs in the DFT code, with no zero-point terms. A learned potential proposed the structures, r²SCAN+rVV10 converged them, and any other method is a single point on those. This sort of step missed our check against measurements. Against 4 measured apparent activation energies, of silanes with silica's OH and of water with Al–CH₃, with zero-point terms added, r²SCAN+rVV10 was off by 0.27 eV on average (31% of their mean size), and too low in 2. On the same structures the error was 0.26 eV (30%) in HSE06-D3(BJ), 0.28 eV (33%) in rev-vdW-DF2, 0.48 eV (56%) in RPBE. Of 5 differences over 0.3 eV between those cases, r²SCAN+rVV10 had the right sign in 3, and was off by 0.45 eV (55%) on average. One reference was measured in supercritical CO₂, and one is our slope through two measured rates. No barrier of a metal precursor, or on a nitride, was checked. As a rough test of energies, one molecule's ligand exchanges in r²SCAN+rVV10 released this share of a whole cycle's measured heat, which includes the film's condensation: 72% for Al₂O₃. RPBE has no dispersion term, so can put a state that dispersion binds, as it does a large adsorbed molecule, far too high. The methods' agreement is therefore also counted without it. A value “on a cluster” is a hybrid's on the slab, corrected to the named method on a cluster that is cut from it, and so isn't independent of that hybrid's."], "members": [{"member": "amorphous SiO₂ with 4.1 OH per nm²", "note": "In RPBE another of its products lies lower. It lies at whichever site of one amorphous patch its own search chose, so a difference from another member can be that of their sites.", "r²SCAN+rVV10": -1.56, "HSE06-D3(BJ)": -1.68, "rev-vdW-DF2": -1.51, "RPBE": -0.56, "ωB97M-V": -1.61}, {"member": "β-Si₃N₄(0001) with 6.0 NH₂ and 6.0 NH per nm²", "note": "Its own record lists a doubt.", "r²SCAN+rVV10": -0.97, "HSE06-D3(BJ)": -1.08, "rev-vdW-DF2": -0.91, "RPBE": -0.15, "ωB97M-V": -0.99}], "agreement": {"margin": 0.03, "all methods but RPBE": {"on_each_member's_sign": {"agree": 2, "disagree": 0}, "on_each_pair's_order": {"agree": 1, "disagree": 0}}, "all methods": {"on_each_member's_sign": {"agree": 2, "disagree": 0}, "on_each_pair's_order": {"agree": 1, "disagree": 0}}, "HSE06-D3(BJ) against r²SCAN+rVV10": {"on_each_member's_sign": {"agree": 2, "disagree": 0}, "on_each_pair's_order": {"agree": 1, "disagree": 0}, "mean_difference": -0.115, "mean_absolute_difference_as_percent_of_the_mean_size": 9.1, "mean_absolute_difference_in_changes_between_members_as_percent_of_their_mean_size": 1.7}, "rev-vdW-DF2 against r²SCAN+rVV10": {"on_each_member's_sign": {"agree": 2, "disagree": 0}, "on_each_pair's_order": {"agree": 1, "disagree": 0}, "mean_difference": 0.055, "mean_absolute_difference_as_percent_of_the_mean_size": 4.3, "mean_absolute_difference_in_changes_between_members_as_percent_of_their_mean_size": 1.7}, "ωB97M-V against r²SCAN+rVV10": {"on_each_member's_sign": {"agree": 2, "disagree": 0}, "on_each_pair's_order": {"agree": 1, "disagree": 0}, "mean_difference": -0.035, "mean_absolute_difference_as_percent_of_the_mean_size": 2.8, "mean_absolute_difference_in_changes_between_members_as_percent_of_their_mean_size": 5.1}, "RPBE against r²SCAN+rVV10": {"on_each_member's_sign": {"agree": 2, "disagree": 0}, "on_each_pair's_order": {"agree": 1, "disagree": 0}, "mean_difference": 0.91, "mean_absolute_difference_as_percent_of_the_mean_size": 71.9, "mean_absolute_difference_in_changes_between_members_as_percent_of_their_mean_size": 30.5}}}]}